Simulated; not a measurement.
{"formula": "Y3Pt4Ga2", "space_group": "C2/m", "property": "Bader charges", "method": {"name": "r²SCAN, with Bader's analysis of the density", "program": "our DFT code", "known_error": "In our tests on over 100 crystals, our DFT code's and VASP's mean charges of an element differed by 0.01 e in the median, and by about 0.3 e at most, in perchlorates, where our DFT code's match a calculation with all the electrons."}, "notes": ["Sites are numbered by element in the order of the structure's list, and are given only where an element's atoms differ by 0.05 e or more.", "A Bader charge is not an oxidation state: in a salt it's usually smaller, and in an alloy it also counts how the atoms share the space.", "Our own script averages the atoms' charges, and gives any maximum of the density on a bond between two like atoms of a non-metal or metalloid to those atoms.", "Electrons between the atoms, as in an electride, count as an atom's unless the density has a maximum there.", "The values leave out spin–orbit coupling."], "values": {"mean_charges_e": {"Y": 1.78, "Pt": -1.5, "Ga": 0.32}, "charges_of_unlike_sites_e": {"Y1": 1.86, "Y2": 1.75, "Pt1": -1.59, "Pt2": -1.41}, "mean_basin_volumes_Å3": {"Y": 15.5, "Pt": 26.1, "Ga": 16.1}}, "structure": {"cell": {"a": 10.015, "b": 4.246, "c": 8.666, "beta": 97.33}, "sites": [["Y", "2a", 0, 0, 0], ["Y", "4i", 0.3804, 0, 0.6161], ["Pt", "4i", 0.0901, 0, 0.632], ["Pt", "4i", 0.2883, 0, 0.9097], ["Ga", "4i", 0.319, 0, 0.213]], "relaxed_in": "r²SCAN", "starting_structure": "a calculated one from the Alexandria database"}, "ground_state": {"method": "r²SCAN", "program": "our DFT code", "energy_above_hull_meV_per_atom": 77, "magnetic_order": "none"}, "notes_on_the_results": {"notes": ["The remaining notes are on the crystal's structure and ground state.", "Another structure of this formula, one from Alexandria in space group C2/m too but with its atoms arranged differently, lies 50 meV per atom below the crystal."]}, "run_times": {"this_property": ["Our DFT code, r²SCAN single point with Bader charges (9 atoms, 480 k-points): 10 s on 16 vCPUs (AMD EPYC)."]}}